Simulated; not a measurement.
{"formula": "Ba4TiSb4", "space_group": "P4_2/nmc", "property": "Mössbauer parameters", "of": {"nucleus": "121Sb"}, "method": {"name": "r²SCAN+rVV10", "program": "dft", "known_error": "In our tests its isomer shifts missed 16 measured ones by 0.5 mm/s on average, and its quadrupole couplings missed 83 measured ones of various elements, three of them Sb's, by 10% in the median."}, "notes": ["The parameters are for atoms at rest. Velocities are for the γ ray of 37.13 keV. The coupling is eQVzz, for the ground level's tabulated quadrupole moment Q of −543 mb (Stone, IAEA, INDC(NDS)-0833, 2021).", "The isomer shift is against InSb, from the density at the nucleus by a straight line that is fitted to the measured shifts of 16 sites. In our tests that line put InSb itself at +0.47 mm/s, and not at zero. How well it ranks similar crystals hasn't been tested.", "Spin–orbit coupling is left out, which can move the gradients at and beside Sb. In our tests it moved some heavy elements' by next to nothing, and Bi's in Bi₂Se₃ by over half.", "Where the asymmetry is near 1, the signs and Vzz's axis say little.", "The remaining notes are on the crystal's structure and ground state.", "Without spin–orbit coupling, a narrow gap in r²SCAN+rVV10 of a compound of Sb, Te, Hg or Tl can be too wide as well as too narrow.", "With spin–orbit coupling a gap in r²SCAN+rVV10 is usually too narrow, so it needn't be nearer the real one than the gap without."], "structure": {"origin_choice": 2, "cell": {"a": 9.975, "c": 7.267}, "sites": [["Ba", "8g", 0.25, 0.0228, 0.5653], ["Ti", "2a", 0.75, 0.25, 0.75], ["Sb", "8g", 0.25, 0.5249, 0.0484]], "relaxed_in": "r²SCAN+rVV10", "starting_structure": "a calculated one from the Alexandria database"}, "values": {"sites": {"Sb": {"isomer_shift_mm_per_s": 1.03, "quadrupole_coupling_mm_per_s": 2.27, "Vzz_1e21_V_per_m2": -5.19, "asymmetry": 0.83, "Vzz_axis": "towards a neighbouring Ti"}}}, "ground_state": {"method": "r²SCAN+rVV10", "program": "dft", "energy_above_hull_meV_per_atom": 17, "magnetic_order": "none"}, "notes_on_the_results": {"notes": ["By Löwdin's projections, Sb's valence shell holds 1.56 s and 3.99 p electrons, of which the p orbital along the axis of Vzz holds 1.31 electrons, and the two across it 1.34 each on average. These counts move charge from anions to cations, so they compare only between sites with like neighbours, and to about 0.03 electron. In our tests an imbalance of under 0.2 electron followed the gradient poorly. In a few test crystals an s electron was worth about −19 mm/s of shift, and a p electron +1.", "The remaining notes are on the crystal's structure and ground state.", "Another structure of this formula, one built by analogy with a form of Ba₄TiAs₄, in space group P-43n, lies 17 meV per atom below the crystal."]}, "run_times": {"this_property": ["r²SCAN+rVV10 single point with electric field gradients (18 atoms, 54 k-points): 38 s on 4 vCPUs (AMD EPYC).", "r²SCAN+rVV10 single point (18 atoms, 54 k-points): 64 s on 4 vCPUs (AMD EPYC).", "Together these used 6.8 vCPU-minutes."]}}